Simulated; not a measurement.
{"formula": "IrSiS", "space_group": "P2_1/c", "property": "point defect", "of": {"defect": "N on S's site"}, "method": {"name": "r²SCAN supercell at one k-point, searched from several starting structures in PBEsol, corrected for its size, and set against HSE06's band edges", "program": "VASP 6.6.1, with our DFT code for the band edges and the permittivity, and pydefect 0.10.1 for the correction", "known_error": "Twenty-four acceptors' levels were 0.26 eV from measured ones on average, and mostly too deep; formation energies were 0.5 eV off for Schottky and Frenkel pairs, nearly all in halides, and a like calculation of neutral oxygen vacancies was 0.8 eV off."}, "notes": ["Charges from +1 to −1 were calculated, in a supercell of 72 atoms whose images lie 11.2 Å apart. There, at one mean-value k-point, away from Γ, VASP relaxed nine defect structures with PBEsol, and then, with r²SCAN, the best at each charge that the defect held. A relaxation stops, often at its first step in the second functional, once it is predicted to gain under 4 meV more in the first or 8 meV in the second, and that gain is counted. One that runs out of steps may have up to 50 meV left. The size correction (after Kumagai and Oba) uses a static permittivity of 15.9 to 17.2 by axis.", "This method has missed carriers that trap themselves on low-spin Co in its oxides, so it may miss one on Ir here, and a level near a band edge may in truth be deeper.", "N₂ is taken as no richer than at 1000 K and 1 bar, and all else is at 0 K.", "The remaining notes are on the crystal's structure and ground state.", "The gap in r²SCAN is typically 20 to 30% too narrow, by our tests."], "caution": "Some of these results are doubtful; see the notes after them.", "values": {"host_band_gap_eV": 1.81, "stable_charges": [0, -1], "transition_levels": [{"charges": "0/-1", "above_valence_band_eV": 0.22, "below_conduction_band_eV": 1.59, "kind": "probably a shallow acceptor"}], "formation_energy_with_fermi_level_at_valence_band_top_eV": {"0": 4.21, "-1": 4.43}, "formation_energy_with_fermi_level_in_mid_gap_eV": 3.52, "growth_for_these_energies": {"favours_the_defect": "most", "chemical_potentials_from_elements_at_0_K_eV": {"N": -1.34, "S": -0.62}, "in_equilibrium_with": ["solid Ir₃Si₂ (structure by analogy)", "solid Ir₂S₃ from the Materials Project", "solid Si₃N₄ from the Materials Project"]}, "unpaired_electrons": {"0": 1, "-1": 0}}, "structure": {"cell": {"a": 5.861, "b": 5.896, "c": 5.954, "beta": 111.6}, "sites": [["Ir", "4e", 0.2283, 0.005, 0.2079], ["Si", "4e", 0.1606, 0.1304, 0.8164], ["S", "4e", 0.3392, 0.6126, 0.1355]], "relaxed_in": "r²SCAN", "starting_structure": "a guess, made by putting other elements into another crystal's structure, and relaxing or resizing it with learned potentials"}, "ground_state": {"method": "r²SCAN", "program": "our DFT code", "energy_above_hull_meV_per_atom": 0, "magnetic_order": "none"}, "notes_on_the_results": {"notes": ["Aligned by the mean electrostatic potential, HSE06's valence-band top lies 0.35 eV below r²SCAN's, and its conduction-band bottom 0.18 eV above r²SCAN's, whose gap is 1.28 eV with the supercell's settings. These values leave out spin–orbit coupling, which narrows the ground state's gap by 0.08 eV. Unless it is said below, a deep level stays put while those edges move, so its depth changes by that edge's shift.", "At a charge of 0 the hole has a wide orbital made of the band's own states, so that hole's energy is counted from the valence-band top, and moves with it from r²SCAN to HSE06.", "At a charge of −1, it has 1 Si at 1.80 Å and 3 Ir at 2.33 to 2.51 Å, where S had 1 Si at 2.27 Å and 3 Ir at 2.44 to 2.48 Å. At a charge of 0, with one unpaired electron and 33% of the atoms' spin on one N, it has 1 Si at 1.80 Å and 3 Ir at 2.25 to 2.65 Å, where S had 1 Si at 2.27 Å and 3 Ir at 2.44 to 2.48 Å.", "The following capture's numbers are only for information, and aren't settled, since a carrier has a wide orbital, which so small a cell confines. At a charge of 0 the defect can capture an electron from the conduction-band bottom, which frees 1.59 eV. The atoms then move, by 1.0 amu^½ Å in mass-weighted distance, and give 0.10 eV to phonons, so the emission peaks at 1.49 eV. Of that relaxation, 0.03 eV is the correction for the cell's size, mostly for the ions' polarisation beyond it. The motion and its forces are only those within the cell. They relax too little within the cell for the phonons' energy to be told from noise, but by a classical estimate the band is 0.17 eV wide at half its height at 300 K. As it came, that energy is 40 meV, for a Huang–Rhys factor of 2.4, which is only for information. The two states' parabolas cross 5.7 eV up, which is the classical barrier to capture without light. Any error in HSE06's gap passes into these energies.", "With the Fermi level at the valence-band top, the formation energy is 4.28 eV at a charge of +1. By these runs that charge is never stable, and in a larger cell the defect may not keep it.", "The level (0/−1) is probably shallow, since nearly all of its depth is the correction for the cell's size. Only the nearest neighbours are listed, so longer bonds may be left out."]}, "run_times": {"this_property": ["Our DFT code, r²SCAN single point (12 atoms, 48 k-points): 5 s on 4 vCPUs (AMD EPYC).", "Our DFT code, HSE06 single point with band energies (12 atoms, 80 k-points, bands at 7 k-points): 2.7 min on 16 vCPUs (Intel Xeon).", "Our DFT code, r²SCAN single point with band energies (12 atoms, 96 k-points, bands at 4 k-points): 16 s on 4 vCPUs (Intel Xeon).", "Our DFT code, r²SCAN DFPT Γ-point phonons, permittivity and Born charges with their ground state (12 atoms, 128 k-points, further k-points of its own for the field's response): 1.7 min on 16 vCPUs (AMD EPYC).", "pydefect, finite-size charge corrections, 10 runs: 2 to 3 s each on 4 vCPUs (AMD EPYC), summing to 21 s.", "Its runs, timed or not, include those on the perfect crystal, and any on an element, but not those behind its hull of competing phases."]}}